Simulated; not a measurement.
{"film": "amorphous InGaZnO₄ (cooled at 270 K/ps)", "defect": "one added H", "method": "Plane-wave PAW DFT in VASP 6.6.1, with the potentials In_d, Ga_d_GW, Zn, O and H, at 450 eV, in a periodic amorphous cell of about 72 metal atoms, made self-consistent at the one k-point (¼, ¼, ¼). Each run begins with a rough one in PBEsol, which in a charged cell gives a BRMIX warning, as it starts from neutral atoms. Every run is a single point at a structure that r²SCAN relaxed in our DFT code, in a cell that a learned potential had quenched. A defect's structure is a minimum from a search about one site. It needn't be the lowest there, nor its charge the stable one. The cell has one defect for about 100 O, and a uniform background cancels any charge. Its O are matched to the perfect film's by the least movement, which also names any vacant site, and a distance from the defect is from the nearest of that site and its H. r²SCAN and LAK are meta-GGAs, and HSE06 is a screened hybrid. A hyperfine coupling, as ESR or ENDOR sees it, is between the cell's one unpaired electron and a nucleus, with the atoms at rest, scalar relativity and no spin–orbit coupling. It has an isotropic (Fermi contact) part and a dipolar one, and its principal values include both. The core's polarisation is included for O, and left out for the metals. The nuclear g-factors are 5.586 for ¹H, −0.758 for ¹⁷O, 1.231 for ¹¹⁵In, 1.344 for ⁶⁹Ga and 0.350 for ⁶⁷Zn, from PySCF's table. An atom's spin is that within its own sphere, so the atoms' spins add up to less than one, and H's small sphere holds only about 37% of a neutral H atom's. The spread is the share of the atoms over which the spin lies, by the participation ratio of their spins' sizes. The pattern's standard deviation is that in field of all the ESR lines together, resolved splittings included, from the couplings of all the cell's In, Ga and H, taken as those isotopes, over all directions, at a g of 2 and in a much greater field. It isn't one line's width, and where one nucleus gives most of it, ESR may see separate lines. In, Ga and Zn count as bonded to O within 2.65, 2.35 and 2.5 Å, and to H within 2.45, 2.2 and 2.25, and H to O within 1.3.", "film's_making": "The film is modelled by 8 cubic, periodic and stoichiometric cells of 168 atoms, with no surface and no hydrogen of their own. A learned potential cooled each from a melt, at 270 K/ps from 1,900 to 700 K, at no pressure. r²SCAN relaxed the cells to zero pressure, though a cube keeps a shear stress of about 1 GPa, and aged them: it put a vacancy (neutral, and +2) or a proton at each O, or a hydride beside each metal atom, relaxed, undid that and relaxed again, and kept any form that was over 0.04 eV lower with no O–O or metal–metal bond. A wider search can still find lower ones. A sputtered or ALD film isn't made so, and its structure may differ.", "known_errors": "Such a form is almost never the stable one, and many sites have none. In eight small radicals in r²SCAN, each element's largest principal values were on average within 3% of those of PySCF with all electrons. In another, whose spin lies in a p orbital of O, r²SCAN's isotropic part there was 50% too large, and HSE06's 4%. At a Zn with spin in its d shell, the core's term that is left out can exceed the isotropic coupling. In six defects' cells in r²SCAN, four k-points moved the largest isotropic coupling by at most 3%, though in three the gap closed, so a larger cell, which wasn't tried, might not hold the electron so. LAK's and HSE06's values are at r²SCAN's structure, and would differ at their own. No second code has repeated a film.", "lab_check": "Against the largest principal values at ten nuclei, of interstitial Zn in ZnSe, H in CaF₂, muonium in MgO and the radicals ZnH, GaO and InO, HSE06's median miss was 5%, with eight within 30%, which passes our bars of 15% and three quarters. r²SCAN's was 5%, and LAK's 6%. But the only Ga and In among them, in GaO and InO, were 46 and 68% too small in HSE06, 30 and 44% in r²SCAN, and 10 and 12% in LAK. We found no measured coupling of a vacancy, or in a film.", "series": "Hyperfine couplings: added H atoms in amorphous InGaZnO₄ (cooled at 270 K/ps)", "cell": {"name": "cell 1, site 158", "atoms_with_no_defect": "In24 Ga24 Zn24 O96", "side_Å": 13.06, "film's_density_g/cm³": 5.75}, "charge": "0", "hydrogen_is": "H on metal", "electrons": "one fewer than O²⁻, OH⁻, H⁻ and H₂ need, as with a neutral H atom or a hole on O", "energy_over_the_mean_of_the_two_neighbouring_charges'_forms_(at_−1,_the_one_that_was_searched_as_H⁻_on_metal)_in_HSE06_in_dft,_which_is_positive_if_this_form_is_never_the_stable_one_eV": 2.18, "spin's_spread": {"r²SCAN": 0.043, "LAK": 0.043, "HSE06": 0.036}, "atom_with_the_most_spin_in_its_sphere": {"r²SCAN": "H 168", "LAK": "O 158", "HSE06": "H 168"}, "nuclei,_which_are_any_H_and_the_atoms_with_the_most_spin_or_contact_density": [{"nucleus": "¹H of atom 168", "neighbours_(and_how_many_O_each_metal_has)": "Zn at 1.79 Å (4 O), Zn at 1.97 Å (4 O), In at 2.30 Å (5 O); nearest O at 2.30 and 2.36 Å", "spin_in_s,_p_and_d": {"r²SCAN": "0.190 0.001 0.000", "LAK": "0.188 0.000 0.000", "HSE06": "0.217 0.000 0.000"}, "isotropic_coupling_MHz": {"HSE06": 828}, "principal_values_MHz": {"HSE06": [826, 828, 829]}}, {"nucleus": "¹⁷O of atom 158", "neighbours_(and_how_many_O_each_metal_has)": "Zn at 1.95 Å (4 O), In at 2.10 Å (5 O), In at 2.20 Å (6 O); H at 2.30 Å", "from_the_defect_Å": 2.3, "in_the_perfect_film": "Zn at 1.92 Å (4 O), In at 2.07 Å (5 O), In at 2.20 Å (6 O)", "moved_from_there_Å": 0.07, "spin_in_s,_p_and_d": {"r²SCAN": "0.005 0.183 0.000", "LAK": "0.006 0.198 0.000", "HSE06": "0.006 0.199 0.000"}, "isotropic_coupling_MHz": {"HSE06": -33}, "principal_values_MHz": {"HSE06": [4, 4, -109]}}, {"nucleus": "¹⁷O of atom 102", "neighbours_(and_how_many_O_each_metal_has)": "Ga at 1.79 Å (4 O), Zn at 1.91 Å (4 O), Zn at 1.92 Å (4 O)", "from_the_defect_Å": 2.41, "in_the_perfect_film": "Ga at 1.78 Å (4 O), Zn at 1.90 Å (4 O), Zn at 1.93 Å (4 O)", "moved_from_there_Å": 0.15, "spin_in_s,_p_and_d": {"r²SCAN": "0.004 0.077 0.000", "LAK": "0.004 0.081 0.000", "HSE06": "0.004 0.071 0.000"}, "isotropic_coupling_MHz": {"HSE06": -31.2}, "principal_values_MHz": {"HSE06": [-17.1, -17.3, -59.2]}}, {"nucleus": "⁶⁷Zn of atom 58", "neighbours": "O at 1.91, 1.95, 2.03 and 2.05 Å; H at 1.79 Å; nearest metal Ga at 3.05 Å", "from_the_defect_Å": 1.79, "in_the_perfect_film": "O at 1.90, 1.92, 2.01 and 2.07 Å; nearest metal In at 3.03 Å", "moved_from_there_Å": 0.15, "spin_in_s,_p_and_d": {"r²SCAN": "-0.014 -0.007 0.074", "LAK": "-0.015 -0.010 0.080", "HSE06": "-0.016 -0.006 0.064"}, "isotropic_coupling_MHz": {"HSE06": -69.1}, "principal_values_MHz": {"HSE06": [-60.7, -63.4, -83.2]}}, {"nucleus": "⁶⁷Zn of atom 61", "neighbours": "O at 1.96, 2.02, 2.08 and 2.10 Å; H at 1.97 Å; nearest metal Ga at 3.26 Å", "from_the_defect_Å": 1.97, "in_the_perfect_film": "O at 1.92, 1.95, 1.97 and 2.09 Å; nearest metal Ga at 3.23 Å", "moved_from_there_Å": 0.15, "spin_in_s,_p_and_d": {"r²SCAN": "-0.003 0.000 0.027", "LAK": "-0.002 0.000 0.027", "HSE06": "-0.003 0.001 0.023"}, "isotropic_coupling_MHz": {"HSE06": -13.8}, "principal_values_MHz": {"HSE06": [-6.9, -15.6, -19.0]}}, {"nucleus": "¹¹⁵In of atom 3", "neighbours": "O at 2.05, 2.10, 2.10, 2.18 and 2.35 Å; H at 2.30 Å; nearest metal Zn at 3.15 Å", "from_the_defect_Å": 2.3, "in_the_perfect_film": "O at 2.07, 2.07, 2.08, 2.11 and 2.36 Å; nearest metal Zn at 3.14 Å", "moved_from_there_Å": 0.06, "spin_in_s,_p_and_d": {"r²SCAN": "-0.004 -0.004 0.001", "LAK": "-0.004 -0.006 0.001", "HSE06": "-0.005 -0.006 0.002"}, "isotropic_coupling_MHz": {"HSE06": -138}, "principal_values_MHz": {"HSE06": [-136, -136, -142]}}, {"nucleus": "¹¹⁵In of atom 12", "neighbours": "O at 2.07, 2.13, 2.19, 2.20, 2.20 and 2.45 Å; nearest metal Zn at 2.93 Å", "from_the_defect_Å": 4.3, "in_the_perfect_film": "O at 2.09, 2.13, 2.20, 2.20, 2.20 and 2.45 Å; nearest metal Zn at 2.92 Å", "moved_from_there_Å": 0.03, "spin_in_s,_p_and_d": {"r²SCAN": "-0.002 0.000 0.003", "LAK": "-0.002 -0.001 0.003", "HSE06": "-0.002 0.000 0.003"}, "isotropic_coupling_MHz": {"HSE06": -57.1}, "principal_values_MHz": {"HSE06": [-51.4, -59.7, -60.3]}}], "ESR_pattern's_standard_deviation_mT": {"whole": {"r²SCAN": 17.8, "LAK": 18.0, "HSE06": 21.5}, "without_the_nucleus_that_adds_most": {"r²SCAN": 12.0, "LAK": 12.5, "HSE06": 15.7}}, "run_times": ["r²SCAN single point with spin, and hyperfine couplings, in VASP (169 atoms): 2,435 s on 16 vCPUs (AMD EPYC).", "LAK single point with spin, and hyperfine couplings, in VASP (169 atoms): 2,282 s on 16 vCPUs (AMD EPYC).", "HSE06 single point with spin, and hyperfine couplings, in VASP (169 atoms): 3,468 s on 32 vCPUs (Intel Xeon)."]}